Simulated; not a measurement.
{"step": "TaHF4* + H* → TaF4* + H2*", "face": "Al₃Ta(110)", "about": "Part of a network of reactions for the thermal atomic layer deposition of Al3Ta on itself. The slab was cut from the crystal at rev-vdW-DF2's lattice (a = 3.846, c = 8.550 Å), and is 8.1 Å thick, with its lowest 57% of atoms held and Al outermost. In rev-vdW-DF2 it had the lowest surface energy of 23 endings of 9 low-index faces that aren't polar, each in its smallest cell, at chemical potentials midway between those of the film's equilibria with its two neighbouring solids. In rev-vdW-DF2's tests of this slab with Cl, CO and an adatom, a finer k-mesh than the energies' moved an energy of adsorption by up to 0.01 eV (0.7%), a wider cell (where the site was the same) by 0.01 eV (0.6%), and more held layers by 0.04 eV (2.3%), where the percentages are of those energies' mean size.", "method": "Plane-wave PAW DFT in our DFT code. rev-vdW-DF2 made the structures and vibrations, from starts that learned potentials proposed, and r²SCAN+rVV10, optB88-vdW and RPBE are single points on those structures. optB88-vdW is close kin to rev-vdW-DF2, so their agreement shows little, and RPBE has no dispersion, so it binds large fragments too weakly. A star marks what is adsorbed. Each fragment is alone in its cell on a clean face, where a film that grows is crowded and rough. Energies are electronic, with no zero-point energy unless they say so. The slab is Al66Ta18, with its lowest 48 atoms held, in a cell of 1.40 nm² by 25 Å, with a dipole correction. Its k-mesh is 2×2 shifted for structures and 3×3 for energies, which are extrapolated from a Gaussian smearing of 0.2 eV. Each energy had a search for lower electronic states. rev-vdW-DF2's also tested for a magnet, and the other methods have spin only where it found one. Wavenumbers are with the slab held still, so by the reduced mass the stretch of a bond to one of its atoms is too low, by up to about half where that atom is much the lighter. Reactants and products are each at their lowest found, and apart, from runs that aren't among those timed here. For a metal complex that any cycle doses, a whole silane, H2, O2, O3 and N2O, that is only among the forms in which it lands from the gas. Atoms count as bonded within 1.22 times the sum of their covalent radii plus 0.1 Å, and hollows of different stacking aren't told apart.", "search": "The learned potential PET-MAD began 18 scans and 40 guesses with the bonds half made, and refined the lowest, which it also tried at 24 other places. Another learned potential climbed from 32 copies of the lowest tops. DFT tried 3 of the lowest paths, and a lower one may exist. Moves between sites and conformers are taken to be faster than the step. One calculator jumped between all these structures, which is the likely cause of any warning on its trajectory's energy.", "known_errors": ["Against 15 barriers of small molecules on Ru, Rh, Ir and NiAl, derived from measurements (three are those of functionals that match molecular beams, one of them RPBE), the mean absolute error was 0.41 eV (46% of the mean size) in rev-vdW-DF2, 0.50 (55%) in r²SCAN+rVV10, 0.35 (39%) in optB88-vdW and 0.16 (18%) in RPBE. On average rev-vdW-DF2 put the 7 from the gas 0.56 eV (77%) too low, the 5 splittings on the surface 0.29 eV (31%) too low and the 3 recombinations 0.28 eV (22%) too high. In rev-vdW-DF2, 29 differences between them of over 0.2 eV (0.87 on average) were 58% off, and 86% had the right sign. So rev-vdW-DF2 missed our pass mark (0.2 eV and 25%, with differences under 50% off and 85% right in sign). RPBE met it. Trends between faces are barely tested. No measured case had a halogen, a precursor or a large ligand, or was on Mo or a silicide.", "In all 26 whole reactions that were checked against tabulated enthalpies (of metal halides, carbonyls and RuO₄), all four methods put the way from the gaseous precursor to the film too far uphill, by a mean 1.6 to 1.9 eV a molecule (47% to 57% of the mean size). Their spread doesn't show this error, and how it's shared among the steps is unknown.", "A random 162 steps were searched again on PET-MAD alone, about three times as hard and from another seed. In rev-vdW-DF2 its top was over 0.1 eV lower (about 14% of a typical barrier) in 24, and that much higher in 11. Only 10 of the lower ones were converged saddles that lead to the products, and those were at most 0.5 eV lower.", "As a test of the program alone, VASP made r²SCAN+rVV10 single points on the same structures for 1099 steps of smaller fragments without spin. Its barriers differed from our DFT code's by a mean 0.004 eV (0.6% of their mean size), and by at most 0.03."], "outcome": "The top is a saddle that was converged on DFT's forces, with a negative curvature along its mode. DFT relaxations from its two sides gave the structures before and after it. Those could stop at 0.05 eV/Å, so either may be a shelf and no true minimum.", "top_above_the_reactants_eV": {"rev-vdW-DF2": 0.65, "r²SCAN+rVV10": 0.65, "optB88-vdW": 0.69, "RPBE": 0.62, "range": "0.07 eV, 11% of their mean size (0.04 eV without RPBE)"}, "reaction_energy_eV": {"rev-vdW-DF2": 0.12, "r²SCAN+rVV10": 0.22, "optB88-vdW": 0.15, "RPBE": -0.02, "range": "0.24 eV, 188% of their mean size (0.10 eV without RPBE)", "signs": "too near zero to tell"}, "rates": {"about": "By transition-state theory, at kT/h over the highest in free energy of the top and the two sides, with no tunnelling, diffusion or count of equivalent paths. Where two fragments meet, a constant is per site, and is to be multiplied by both coverages. The adsorbate's atoms vibrate harmonically on a rigid slab, with imaginary modes and those under 50 cm⁻¹ raised to that, which understates the entropy of what is loosely bound.", "°C": [200, 300, 400], "forward": {"rev-vdW-DF2_zero_point_change_to_the_top_eV": 0.01, "rev-vdW-DF2_prefactor_over_the_top_at_300_°C_per_s": "7.0e+12", "log10_rate_constant_per_s": {"rev-vdW-DF2": [5.7, 7.0, 7.9], "r²SCAN+rVV10": [5.7, 7.0, 7.9], "optB88-vdW": [5.3, 6.7, 7.6], "RPBE": [6.1, 7.3, 8.2], "range": [0.8, 0.6, 0.6], "range_without_RPBE": [0.4, 0.3, 0.3]}}, "backward": {"rev-vdW-DF2_zero_point_change_to_the_top_eV": 0.1, "rev-vdW-DF2_prefactor_over_the_top_at_300_°C_per_s": "4.4e+09", "log10_rate_constant_per_s": {"rev-vdW-DF2": [3.2, 4.1, 4.7], "r²SCAN+rVV10": [4.2, 5.0, 5.5], "optB88-vdW": [3.0, 4.0, 4.6], "RPBE": [2.0, 3.2, 4.0], "range": [2.2, 1.8, 1.5], "range_without_RPBE": [1.2, 1.0, 0.9]}}}, "in_rev-vdW-DF2": {"apart": {"TaHF4*": "Ta to 4 Al and 1 Ta; F to 1 Al (×3); H to 1 Al", "H*": "H to 2 Al", "TaF4*": "Ta to 4 Al and 1 Ta; F to 1 Al (×4)", "H2*": "no bond to the slab"}, "along_the_path": {"before": {"eV_against_the_top_on_the_structures_mesh": -0.35, "parting_Ta1–H6_Å": 1.78, "forming_H6–H7_Å": 2.05, "bonded": "Ta to 4 Al and 1 Ta; F to 1 Al (×3); H to 1 Al"}, "top": {"eV_against_the_top_on_the_structures_mesh": 0.0, "parting_Ta1–H6_Å": 1.92, "forming_H6–H7_Å": 0.94, "bonded": "Ta to 4 Al and 1 Ta; F to 1 Al (×3)"}, "after": {"eV_against_the_top_on_the_structures_mesh": -0.55, "parting_Ta1–H6_Å": 3.35, "forming_H6–H7_Å": 0.75, "bonded": "Ta to 4 Al and 1 Ta; F to 1 Al (×4)"}}, "at_the_top": {"bonds_to_the_slab_Å": {"Ta1–Al(s)": [2.78, 2.99, 3.02, 3.1], "Ta1–Ta(s)": [2.83], "F3–Al(s)": [1.89], "F4–Al(s)": [1.84], "F5–Al(s)": [1.8]}, "own_bonds_Å": {"Ta1–F2": 1.92, "Ta1–F3": 2.16, "Ta1–F4": 2.15, "Ta1–F5": 2.23, "Ta1–H6": 1.92, "Ta1–H7": 1.92, "H6–H7": 0.94}, "bader_charge_e": -2.0, "bader_charges_e": {"Ta1": 1.53, "F2": -0.69, "F3": -0.84, "F4": -0.86, "F5": -0.86, "H6": -0.15, "H7": -0.12}, "work_function_eV": {"clean": 4.01, "with_it": 4.38}, "d_band_centre_of_the_bonded_atoms_when_clean_eV": 0.47, "largest_move_of_a_slab_atom_Å": 0.19, "wavenumbers_cm-1": "221i 69 89 106 133 184 203 223 258 293 315 333 355 397 422 545 722 778 1073 1579 1976", "structure_Å": "Ta1 0.00 0.00 1.57; F2 1.86 -0.04 2.04; F3 -1.63 1.38 1.88; F4 -1.77 -1.21 1.76; F5 0.75 2.09 1.81; H6 0.13 -1.23 3.03; H7 0.37 -1.75 2.28; Ta(s) -0.30 0.14 -1.25; Al(s) 1.03 -2.13 0.10; Al(s) -1.75 2.14 0.15; Al(s) -1.73 -1.99 0.09; Al(s) 1.09 2.35 0.06"}}, "run_times": ["a search for a fragment's poses with the learned potential PET-MAD (90 atoms): 616 s on 16 vCPUs (AMD EPYC).", "a search for a step's saddles with the learned potential PET-MAD (91 atoms): 2,138 s on 16 vCPUs (Intel Xeon).", "rev-vdW-DF2 search for a saddle and its ends in our DFT code, with the learned potential PET-MAD choosing the steps, 2 runs (91 atoms): 788 to 973 s each on 16 vCPUs (Intel Xeon).", "rev-vdW-DF2 relaxation of a slab in our DFT code (84 atoms): 35 s on 16 vCPUs (AMD EPYC).", "rev-vdW-DF2 single point on a slab in our DFT code, with a search for lower electronic states, 3 runs (84 to 91 atoms): 18 to 240 s each on 16 vCPUs (AMD EPYC).", "r²SCAN+rVV10 single point on a slab in our DFT code, with a search for lower electronic states, 2 runs (84 to 91 atoms): 126 to 315 s each on 16 vCPUs (AMD EPYC, Intel Xeon).", "optB88-vdW single point on a slab in our DFT code, with a search for lower electronic states, 2 runs (84 to 91 atoms): 29 to 46 s each on 16 vCPUs (AMD EPYC).", "RPBE single point on a slab in our DFT code, with a search for lower electronic states, 2 runs (84 to 91 atoms): 28 to 65 s each on 16 vCPUs (AMD EPYC, Intel Xeon).", "searches for saddles and their ends with a learned potential, and not DFT (91 atoms): 38 s on one shared H100.", "rev-vdW-DF2 force constants of an adsorbate by finite differences in our DFT code, 2 runs (91 atoms): 397 to 478 s each on 16 vCPUs (AMD EPYC, Intel Xeon)."]}